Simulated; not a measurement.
{"formula": "AlICl6", "space_group": "P2_1", "property": "point defect", "of": {"defect": "Be on Al's site"}, "method": {"name": "DD-RSH-CAM supercell at one k-point, with the atoms held where r²SCAN+rVV10 left them after a search in PBEsol, and corrected for its size", "program": "VASP 6.6.1, with our DFT code for the band gap and the permittivities, and pydefect 0.10.1 for the correction", "known_error": "Four deep acceptors' levels were 0.4 to 1.2 eV deeper than measured."}, "notes": ["Charges from +1 to −1 were calculated, in a supercell of 48 atoms whose images lie 9.8 Å apart. There, at one k-point, VASP relaxed eight defect structures with PBEsol, and then, with r²SCAN+rVV10, the best at each charge that the defect held. A relaxation stops, often at its first step in the second functional, once it is predicted to gain under 4 meV more in the first or 8 meV in the second, and that gain is counted. One that runs out of steps may have up to 50 meV left. The size correction (after Kumagai and Oba) uses a static permittivity of 4.1 to 7.1 by axis.", "Only the nearest neighbours are listed, so longer bonds may be left out.", "The remaining notes are on the crystal's structure and ground state.", "The gap of a halide in r²SCAN+rVV10 is typically 25 to 35% too narrow, by our tests.", "With spin–orbit coupling a gap in r²SCAN+rVV10 is usually too narrow, so it needn't be nearer the real one than the gap without."], "values": {"host_band_gap_eV": 5.01, "stable_charges": [0, -1], "further_charges_may_be_stable": true, "transition_levels": [{"charges": "0/-1", "above_valence_band_eV": 2.15, "below_conduction_band_eV": 2.87}]}, "structure": {"cell": {"a": 6.052, "b": 10.849, "c": 6.981, "beta": 97.88}, "sites": [["Al", "2a", 0.0867, 0, 0.0215], ["I", "2a", 0.4856, 0.3422, 0.3062], ["Cl", "2a", 0.1888, 0.1272, 0.8224], ["Cl", "2a", 0.1932, 0.8138, 0.9521], ["Cl", "2a", 0.1998, 0.04, 0.315], ["Cl", "2a", 0.2005, 0.3868, 0.4915], ["Cl", "2a", 0.2778, 0.4924, 0.0007], ["Cl", "2a", 0.3053, 0.714, 0.4681]], "relaxed_in": "r²SCAN+rVV10", "starting_structure": "a measured one from the Crystallography Open Database"}, "ground_state": {"method": "r²SCAN+rVV10", "program": "our DFT code", "energy_above_hull_meV_per_atom": 9, "magnetic_order": "none"}, "notes_on_the_results": {"notes": ["VASP then ran DD-RSH-CAM on three of the defect's structures and on the perfect cell, with the atoms held. Those are the states that were stable in r²SCAN or might become so, and the hybrid hasn't tested any other charge. The valence-band top is the perfect cell's highest level, moved by r²SCAN's step from its k-point to the true top, and the gap of 5.0 eV is DD-RSH-CAM's by our DFT code. These values leave out spin–orbit coupling, which narrows the ground state's gap by 0.12 eV. DD-RSH-CAM's share of exact exchange falls from 100% at short range to 30% at long range, which is the inverse of the crystal's electronic permittivity, and is half way between at 0.4 Å.", "As the Fermi level rises through the gap, the defect's charge goes from 0 to −1. (0/−1) lies 2.15 eV above the valence-band top and 2.87 eV below the conduction-band bottom. No positive state was found to be stable in the gap (but no starting structure put a second hole into the first one's distortion).", "Counting from the valence-band top, the study from r²SCAN+rVV10's energies, in HSE06's gap of 3.4 eV, has (0/−1) at 1.75 eV. That puts (0/−1) 1.67 eV below HSE06's conduction-band bottom.", "At a charge of −1, it has 4 Cl at 1.95 to 2.13 Å, where Al had 4 Cl at 2.11 to 2.19 Å. At a charge of 0, with one unpaired electron and 97% of the atoms' spin on two Cl, it has 4 Cl at 1.99 to 2.02 Å, where Al had 4 Cl at 2.11 to 2.19 Å, and lies 0.3 Å off the site.", "The study in r²SCAN traps a hole 1.75 eV from the valence-band top, at a charge of 0. Methods can differ by half an eV or more on such a carrier, even on one structure."]}, "run_times": {"this_property": ["Our DFT code, r²SCAN DFPT permittivity and Born charges with their ground state (16 atoms, 40 k-points, 192-point k-mesh for the field's response in a reduced basis): 2.4 min on 16 vCPUs (AMD EPYC).", "Our DFT code, RPA@r²SCAN dielectric matrix at one q-point with its ground state (16 atoms, 2 k-points, 1,894 empty bands, 150 eV screening cutoff): 2.3 min on 16 vCPUs (AMD EPYC).", "Our DFT code, DD-RSH-CAM single point (16 atoms, 24 k-points): 2.2 min on 16 vCPUs (AMD EPYC).", "Our DFT code, DD-RSH-CAM's screened stand-in single point with band energies (16 atoms, 24 k-points, bands at 3 k-points): 2.3 min on 16 vCPUs (AMD EPYC).", "Our DFT code, r²SCAN single point (16 atoms, 24 k-points): 13 s on 4 vCPUs (Intel Xeon).", "Our DFT code, r²SCAN single point (16 atoms, 90 k-points): 26 s on 16 vCPUs (Intel Xeon).", "Our DFT code, r²SCAN single point with band energies (16 atoms, 24 k-points, bands at 79 k-points): 21 s on 16 vCPUs (Intel Xeon).", "Our DFT code, r²SCAN single point with band energies, 2 runs (16 atoms): 25 s (48 k-points, bands at 4 k-points) and 28 s (24 k-points, bands at 15 k-points) on 4 vCPUs (Intel Xeon).", "Our DFT code, HSE06 single point with band energies (16 atoms, 24 k-points, bands at 3 k-points): 2.2 min on 16 vCPUs (Intel Xeon).", "Our DFT code, r²SCAN DFPT Γ-point phonons, permittivity and Born charges with their ground state (16 atoms, 40 k-points, 192-point k-mesh for the field's response in a reduced basis): 22 min on 16 vCPUs (Intel Xeon).", "pydefect, finite-size charge corrections, 15 runs: 1 to 3 s each on 4 vCPUs, summing to 36 s.", "Its runs, timed or not, include those on the perfect crystal, and the semilocal search for the defect's structures."]}}